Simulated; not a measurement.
{"formula": "C17H17NO3", "space_group": "P2_1/m", "property": "band gap", "method": {"name": "HSE06, without phonons or spin–orbit coupling, but for the values that name the coupling", "program": "dft", "known_error": ""}, "notes": ["Coordinates of k are in the reciprocal axes of the conventional cell."], "structure": {"cell": {"a": 8.825, "b": 6.866, "c": 11.621, "beta": 110.54}, "sites": [["C", "2e", 0.0112, 0.25, 0.0801], ["C", "2e", 0.0324, 0.25, 0.8701], ["C", "2e", 0.3982, 0.25, 0.4632], ["C", "2e", 0.419, 0.25, 0.3493], ["C", "2e", 0.4339, 0.25, 0.1079], ["C", "2e", 0.5345, 0.25, 0.5696], ["C", "2e", 0.5718, 0.25, 0.3391], ["C", "2e", 0.5949, 0.25, 0.2149], ["C", "2e", 0.6898, 0.25, 0.5608], ["C", "2e", 0.705, 0.25, 0.7591], ["C", "2e", 0.7084, 0.25, 0.4471], ["C", "2e", 0.766, 0.25, 0.8861], ["C", "2e", 0.8012, 0.25, 0.686], ["C", "2e", 0.9343, 0.25, 0.9429], ["C", "2e", 0.969, 0.25, 0.7429], ["C", "4f", 0.3097, 0.5675, 0.7949], ["H", "2e", 0.0473, 0.25, 0.689], ["H", "2e", 0.1625, 0.25, 0.9159], ["H", "2e", 0.31, 0.25, 0.269], ["H", "2e", 0.4566, 0.25, 0.0213], ["H", "2e", 0.6866, 0.25, 0.9392], ["H", "2e", 0.8293, 0.25, 0.4427], ["H", "2e", 0.9222, 0.25, 0.1253], ["H", "4f", 0.0876, 0.1218, 0.112], ["H", "4f", 0.188, 0.5677, 0.726], ["H", "4f", 0.2976, 0.5626, 0.8854], ["H", "4f", 0.3617, 0.1209, 0.1087], ["H", "4f", 0.3708, 0.0649, 0.7827], ["O", "2e", 0.1209, 0.25, 0.3683], ["O", "2e", 0.2204, 0.25, 0.5674], ["O", "2e", 0.5423, 0.25, 0.6885], ["N", "2e", 0.2354, 0.25, 0.4662]], "relaxed_in": "r²SCAN+rVV10", "starting_structure": "a measured one from the Crystallography Open Database"}, "values": {"band_gap_eV": 2.9, "gap_type": "direct", "valence_top_at": "zone-boundary point k = (0.5, 0, 0)", "conduction_bottom_at": "zone-boundary point k = (0.5, 0, 0)", "least_direct_gap_eV": 2.9, "band_gap_with_spin_orbit_eV": 2.9}, "ground_state": {"method": "r²SCAN+rVV10", "program": "dft", "energy_above_hull_meV_per_atom": 240, "band_gap_eV": 2.16, "magnetic_order": "none"}, "notes_on_the_results": {"notes": ["Spin–orbit coupling doesn't change the gap in r²SCAN on this structure, and so is taken not to change HSE06's.", "The remaining notes are on the crystal's structure and ground state.", "Its volume ends 7% smaller than in the measured structure from which it began. The calculation leaves out thermal and zero-point expansion.", "The crystal's relaxation began in space group P2_1 with 76 atoms in the primitive cell, and ended within 0.03 Å of the higher symmetry of space group P2_1/m."]}, "run_times": {"this_property": ["HSE06 single point with band energies (76 atoms, 18 k-points, bands at 6 k-points): 61 s on 32 vCPUs (Intel Xeon).", "r²SCAN single point, 2 runs (76 atoms): 17 s (18 k-points) and 35 s (72 k-points) on 16 vCPUs.", "r²SCAN single point with band energies, 3 runs (76 atoms, 18 k-points): from 20 s (bands at 39 k-points) to 56 s (bands at 26 k-points) on 16 vCPUs, summing to 2.0 min.", "r²SCAN+SOC single point with band energies (76 atoms, 18 k-points, with a search for the band edges over many further k-points): 49 s on 16 vCPUs (AMD EPYC).", "Together these used 92 vCPU-minutes.", "Of these, the runs added for a study of the band edges with spin–orbit coupling (methods run: r²SCAN, r²SCAN+SOC) used 59 vCPU-minutes.", "A calculation may also rest on runs that weren't added for it."]}}